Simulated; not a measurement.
{"formula": "NaAlSiO4", "space_group": "Pca2_1", "property": "point defect", "of": {"defect": "Al on Na's site", "site": ["Na", "4a", 0.0243, 0.0487, 0]}, "method": {"name": "r²SCAN supercell at one k-point, searched from several starting structures in PBEsol, corrected for its size, and set against HSE06's band edges", "program": "VASP 6.6.1, with our DFT code for the band edges and the permittivity, and pydefect 0.10.1 for the correction"}, "notes": ["Charges from +2 to 0 were calculated, in a supercell of 112 atoms whose images lie 10.3 Å apart. There, at one mean-value k-point, away from Γ, VASP relaxed twelve defect structures with PBEsol, and then, with r²SCAN, the best at each charge that the defect held. A relaxation stops, often at its first step in the second functional, once it is predicted to gain under 4 meV more in the first or 8 meV in the second, and that gain is counted. One that runs out of steps may have up to 50 meV left. The size correction (after Kumagai and Oba) uses a static permittivity of 4.6 to 5.6 by axis. Of two sites it is on the one that is lowest at a charge of +2, by 0.17 eV in PBEsol. Its other charges were started only there, and on another site its levels may differ.", "The remaining notes are on the crystal's structure and ground state.", "The gap in r²SCAN is typically 20 to 30% too narrow, by our tests."], "caution": "Some of these results are doubtful; see the notes after them.", "structure": {"cell": {"a": 10.259, "b": 5.16, "c": 13.999}, "sites": [["Na", "4a", 0.0243, 0.0487, 0], ["Na", "4a", 0.2123, 0.5582, 0.2476], ["Al", "4a", 0.0274, 0.9404, 0.7491], ["Al", "4a", 0.2203, 0.5472, -0.003], ["Si", "4a", 0.0312, 0.4412, 0.6224], ["Si", "4a", 0.2225, 0.0468, 0.3741], ["O", "4a", 0.0024, 0.856, 0.1515], ["O", "4a", -0.0075, 0.6241, 0.7124], ["O", "4a", 0.0575, 0.4882, 0.0296], ["O", "4a", 0.0708, 0.9875, 0.3482], ["O", "4a", 0.1837, 0.483, 0.5975], ["O", "4a", 0.1908, 0.9628, 0.7825], ["O", "4a", 0.2632, 0.8754, 0.4667], ["O", "4a", 0.2444, 0.3517, 0.3979]], "relaxed_in": "r²SCAN", "starting_structure": "a measured one from the Crystallography Open Database"}, "values": {"host_band_gap_eV": 6.52, "stable_charges": [2, 1, 0], "further_charges_may_be_stable": true, "transition_levels": [{"charges": "+2/+1", "above_valence_band_eV": 4.37, "below_conduction_band_eV": 2.15}, {"charges": "+1/0", "above_valence_band_eV": 4.7, "below_conduction_band_eV": 1.82}], "formation_energy_with_fermi_level_at_valence_band_top_eV": {"+2": -4.69, "+1": -0.32, "0": 4.38}, "formation_energy_with_fermi_level_in_mid_gap_eV": 1.83, "growth_for_these_energies": {"favours_the_defect": "most", "chemical_potentials_from_elements_at_0_K_eV": {"Al": -1.34, "Na": -1.02}, "in_equilibrium_with": ["elemental Si", "solid NaAlSi₂O₆ from the Materials Project", "solid Al₂O₃ from the Materials Project"]}, "opposite_growth": {"chemical_potentials_from_elements_at_0_K_eV": {"Al": -6.73, "Na": -2.33}, "in_equilibrium_with": ["O₂ gas at 1000 K and 1 bar", "solid Na₂SiO₃ from the Materials Project"], "adds_to_formation_energy_eV": 4.07}, "unpaired_electrons": {"+2": 0, "+1": 1, "0": 0}, "capture_of_a_carrier": {"charge_before": 1, "captures": "hole", "zero_phonon_line_eV": 4.37, "relaxation_energy_eV": 2.26, "mean_phonon_energy_meV": 57, "huang_rhys_factor": 39.9, "classical_barrier_to_nonradiative_capture_eV": 0.49, "emission_peak_if_radiative_eV": 2.1, "emission_width_at_300_K_eV": 0.94}}, "ground_state": {"method": "r²SCAN", "program": "our DFT code", "energy_above_hull_meV_per_atom": 0, "magnetic_order": "none"}, "notes_on_the_results": {"notes": ["Aligned by the mean electrostatic potential, HSE06's valence-band top lies 0.84 eV below r²SCAN's, and its conduction-band bottom 0.26 eV above r²SCAN's, whose gap is 5.42 eV with the supercell's settings. Unless it is said below, a deep level stays put while those edges move, so its depth changes by that edge's shift.", "At a charge of +2, it has 4 O at 1.85 to 1.90 Å, where Na had 4 O at 2.33 to 2.40 Å. At a charge of +1, with one unpaired electron and 49% of the atoms' spin on one Al, it has 4 O at 1.89 to 2.46 Å, where Na had 4 O at 2.33 to 2.40 Å. At a charge of 0, it has 4 O at 2.18 to 2.60 Å, where Na had 4 O at 2.33 to 2.40 Å.", "At a charge of +1 the defect can capture a hole from the valence-band top, which frees 4.37 eV. The atoms then move, by 5.2 amu^½ Å in mass-weighted distance, and give 2.26 eV to phonons, so the emission peaks at 2.10 eV. Of that relaxation, 0.44 eV is the correction for the cell's size, mostly for the ions' polarisation beyond it. The motion and its forces are only those within the cell. By the forces that set off that motion, the phonons' mean energy is 57 meV, and so the Huang–Rhys factor is 40. That makes the band 0.84 eV wide at half its height in the cold, and 0.94 eV at 300 K. The two states' parabolas cross 0.49 eV up, which is the classical barrier to capture without light. Any error in HSE06's gap passes into these energies. Stiff modes rule the phonons' mean energy, so the Huang–Rhys factor is a lower bound. The hole is taken from its band's edge, though by this method it first traps itself in this crystal, by 0.91 eV, which would lower the zero-phonon line by as much. In our tests in GaN, this method's emission peaks were 0.15 to 0.9 eV too low.", "No run was made at a negative charge, since the search stops where PBEsol shows no level of the defect's own for more electrons, so such a state isn't ruled out.", "O₂ is taken as no richer than at 1000 K and 1 bar, and all else is at 0 K. With the Fermi level less than 2.34 eV above the valence-band top its energy is below zero, so it would form until it had pushed the Fermi level back.", "Only the nearest neighbours are listed, so longer bonds may be left out. HSE06 often makes so wide a gap too narrow, by a few tenths of an eV or, in the widest, by over 2 eV, so levels may lie further from one edge or both than is given, and one just inside the true gap may be missed. The edges' error also passes into the formation energies of charged states, and of those with a shallow or localised carrier."], "on_the_method": {"known_error": "This sort of defect wasn't checked systematically, but donors' levels deeper than 0.1 eV were 0.4 eV from measured ones on average, and anion vacancies' 0.6 eV; formation energies were 0.5 eV off for Schottky and Frenkel pairs, nearly all in halides, and a like calculation of neutral oxygen vacancies was 0.8 eV off."}}, "run_times": {"this_property": ["Our DFT code, r²SCAN single point (56 atoms, 16 k-points): 35 s on 4 vCPUs (AMD EPYC).", "Our DFT code, HSE06 single point (56 atoms, 8 k-points): 2.1 min on 32 vCPUs (AMD EPYC).", "Our DFT code, r²SCAN single point with band energies (56 atoms, 32 k-points, bands at 4 k-points): 24 s on 16 vCPUs (AMD EPYC).", "Our DFT code, r²SCAN DFPT Γ-point phonons, permittivity and Born charges with their ground state (56 atoms, 16 k-points, further k-points of its own for the field's response): 3.6 min on 16 vCPUs (AMD EPYC).", "pydefect, finite-size charge corrections, 11 runs: 2 to 3 s each on 4 vCPUs, summing to 27 s.", "Its runs, timed or not, include those on the perfect crystal, and any on an element, but not those behind its hull of competing phases."]}}